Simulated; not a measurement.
{"formula": "CuTi3V2(PO4)6", "space_group": "P1", "property": "orbital make-up of the electronic states", "method": {"name": "r²SCAN+U (U = 1.4 eV on Ti and 1 eV on V), with Löwdin's projections of the states", "program": "our DFT code", "known_error": "In our tests on eleven compounds of Cr to Ni, VASP's U, which acts on other orbitals than our DFT code's, gave the d states 1 to 9 points more of the valence edge, in one made the lowest empty state another band's, and moved the d states' centre up by up to 0.4 eV and the anion's p down by up to 0.6 in the five where those were compared, while another choice of orbitals often changes a share by 10 to 60% of itself."}, "notes": ["Our DFT code projects the states on free atoms' orbitals, made orthogonal by Löwdin's method, and our own script averages over energy, so counts and shares are approximate.", "A shell's centre is the mean energy of the middle 80% of its filled states, over all its element's atoms, and its marks are the means around their 10% and 90% points. Its count includes its share of the bonds, so a formally empty shell has one too.", "What a shell has below the lowest energy that is counted, as in the 2s bands of N, O and F, is left out, so its count can be short.", "Energies are from the valence-band top, and states are counted down to −12 eV. A shell may have gaps between its marks, so its centre is a mean and needn't be a level. Weight in a distant band can pull a mark far out, and the centre too.", "The U lowers the filled states of the shell that it acts on and raises the empty ones, so these figures depend on its size.", "The shares of the highest filled and the lowest empty state are means over any states that are degenerate with them. Those within 0.3 eV can differ, since a flatter band nearby can outweigh that state.", "The rest of the states lies in shells that aren't named, such as most elements' outer s, or in no orbital, as between the atoms. Most metals' empty p shells aren't projected on, so their neighbours' counts and shares take in part of that weight.", "The remaining notes are on the crystal's structure and ground state.", "r²SCAN binds monovalent Cu in oxides too weakly against divalent Cu and the metal, by about 0.1 eV for each Cu atom in our test against measurement. So it makes Cu₂O unstable against CuO and Cu, though the real one is stable.", "r²SCAN+U can choose the wrong magnetic order, or give one to a crystal that really has none."], "caution": "The crystal's structure or ground state is in some doubt; see the notes after the results.", "values": {"filled_shells": {"Cu 3d": {"electrons_per_atom": 9.2, "centre_eV": -2.7, "lower_mark_eV": -5.6, "upper_mark_eV": -1.0}, "Ti 3d": {"electrons_per_atom": 1.9, "centre_eV": -6.22, "lower_mark_eV": -9.5, "upper_mark_eV": -3.2}, "V 3d": {"electrons_per_atom": 3.4, "centre_eV": -0.92, "lower_mark_eV": -5.8, "upper_mark_eV": 0.0}, "P 3p": {"electrons_per_atom": 1.0, "centre_eV": -7.49, "lower_mark_eV": -8.7, "upper_mark_eV": -4.5}, "O 2p": {"electrons_per_atom": 5.0, "centre_eV": -5.27, "lower_mark_eV": -8.9, "upper_mark_eV": -2.8}}, "shares_within_0.3_eV_of_the_valence_band_top_percent": {"V 3d": 82, "O 2p": 9, "Cu 3d": 3, "Ti 3d": 3, "P 3p": 1, "the rest": 2}, "shares_within_0.3_eV_of_the_conduction_band_bottom_percent": {"Cu 3d": 69, "O 2p": 17, "V 3d": 4, "Ti 3d": 2, "P 3p": 1, "the rest": 6}, "shares_of_the_highest_filled_state_percent": {"V 3d": 85, "O 2p": 10, "Cu 3d": 2, "Ti 3d": 1, "P 3p": 1, "the rest": 1}, "shares_of_the_lowest_empty_state_percent": {"Cu 3d": 69, "O 2p": 16, "Ti 3d": 4, "V 3d": 3, "P 3p": 1, "the rest": 7}, "other_spins_edge_below_the_valence_band_top_eV": 1.12, "other_spins_edge_above_the_conduction_band_bottom_eV": 0.49, "top_and_bottom_have_opposite_spins": false}, "structure": {"cell": {"a": 8.427, "b": 8.448, "c": 8.505, "alpha": 60.87, "beta": 60.56, "gamma": 61.27}, "sites": [["Cu", "1a", 0, 0, 0], ["Ti", "1a", 0.2846, 0.2809, 0.2928], ["Ti", "1a", 0.4946, 0.4939, 0.5066], ["Ti", "1a", 0.7874, 0.7836, 0.7971], ["V", "1a", 0.1416, 0.1354, 0.1496], ["V", "1a", 0.6405, 0.6374, 0.6494], ["P", "1a", 0.0979, 0.6813, 0.4042], ["P", "1a", 0.1887, 0.5961, 0.9054], ["P", "1a", 0.3904, 0.0913, 0.6943], ["P", "1a", 0.6033, 0.8912, 0.1937], ["P", "1a", 0.6849, 0.3911, 0.1067], ["P", "1a", 0.8926, 0.1886, 0.6066], ["O", "1a", 0.0222, 0.646, 0.8412], ["O", "1a", 0.0558, 0.1915, 0.4094], ["O", "1a", 0.101, 0.8711, 0.2487], ["O", "1a", 0.143, 0.5169, 0.3412], ["O", "1a", 0.1664, 0.7445, 0.9666], ["O", "1a", 0.1961, 0.3971, 0.0647], ["O", "1a", 0.228, 0.0888, 0.8858], ["O", "1a", 0.2489, 0.6196, 0.4915], ["O", "1a", 0.3311, 0.1334, 0.5302], ["O", "1a", 0.3852, 0.5661, 0.7409], ["O", "1a", 0.4055, 0.0517, 0.2037], ["O", "1a", 0.4691, 0.2481, 0.6396], ["O", "1a", 0.5251, 0.3227, 0.1474], ["O", "1a", 0.5517, 0.8958, 0.7118], ["O", "1a", 0.5727, 0.7311, 0.3915], ["O", "1a", 0.615, 0.4754, 0.2625], ["O", "1a", 0.6452, 0.8243, 0.0334], ["O", "1a", 0.7005, 0.5513, 0.9096], ["O", "1a", 0.7321, 0.3845, 0.5715], ["O", "1a", 0.7611, 0.9505, 0.1595], ["O", "1a", 0.8262, 0.022, 0.6589], ["O", "1a", 0.876, 0.2381, 0.1091], ["O", "1a", 0.8984, 0.6972, 0.5642], ["O", "1a", 0.9494, 0.1711, 0.7551]], "relaxed_in": "r²SCAN+U (U = 1.4 eV on Ti and 1 eV on V)", "starting_structure": "a calculated one from the Materials Project"}, "ground_state": {"method": "r²SCAN+U", "program": "our DFT code", "energy_above_hull_meV_per_atom": 68, "magnetic_order": "ferrimagnetic", "kind_of_order_is_decided_in_this_method": false}, "notes_on_the_results": {"notes": ["The remaining notes are on the crystal's structure and ground state.", "The crystal's relaxation began in space group R3 with 36 atoms in the primitive cell, and didn't keep that symmetry.", "The magnetic order is undecided, since the lowest states are too close to rank with confidence.", "The electrons with a U may settle in several states, and this is the lowest that a search found in this cell.", "The crystal has moments on Cu, which has no U, and in our tests on such compounds the gap in r²SCAN+U was typically a third of HSE06's."]}, "run_times": {"this_property": ["Our DFT code, r²SCAN+U single point with density of states (36 atoms, 5×5×5 k-mesh, 8×8×8 k-mesh for the density of states, spin-polarised): 12 min on 16 vCPUs (AMD EPYC)."]}}